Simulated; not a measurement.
{"formula": "NiCu", "space_group": "C2/m", "property": "electric field gradients and quadrupole couplings", "method": {"name": "r²SCAN", "program": "our DFT code", "known_error": "In our tests on 74 crystals, none a known magnet or with a U, 83 quadrupole couplings lay typically 10% from the measured ones, but small ones can be far off, and in four salts with nearly degenerate d orbitals Fe's Mössbauer splittings were mostly 1.6 to 3 times too large."}, "notes": ["The gradients are for atoms at rest. Vzz is the tensor's principal value of largest size. A coupling is the size of eQVzz/h, for the isotope's tabulated quadrupole moment Q (Stone, IAEA, INDC(NDS)-0833, 2021).", "The gradient at Ni is less sure than the known error says. In our repeats of gradients over 0.3 × 10²¹ V/m² that passed our other checks, our DFT code's and VASP's sizes differed by over a quarter at 17 of 48 sites of Ni and 12 of 44 of Ir, against 4% of all others.", "The gradients are those of the magnetic state, whose order, uneven filling of the orbitals or slight distortion can give a site a gradient or an asymmetry that the structure's symmetry forbids. Where it makes a site's atoms differ, the largest is given. An NQR line leaves out the hyperfine field of that order, which would split it."], "caution": "Some of these results are doubtful; see the notes after them.", "values": {"sites": {"Ni": {"Vzz_1e21_V_per_m2": -4.37, "asymmetry": 0.1, "isotope": "61Ni", "quadrupole_coupling_size_MHz": 17.1, "highest_NQR_line_MHz": 8.57}, "Cu": {"Vzz_1e21_V_per_m2": -0.7, "asymmetry": 0.04, "Vzz_axis": "at 88° to its shortest bond (to Cu)", "isotope": "63Cu", "quadrupole_coupling_size_MHz": 3.72, "highest_NQR_line_MHz": 1.86}}}, "structure": {"cell": {"a": 9.123, "b": 2.48, "c": 4.327, "beta": 116.84}, "sites": [["Ni", "4i", 0.1282, 0, 0.463], ["Cu", "4i", 0.3766, 0, 0.0436]], "relaxed_in": "r²SCAN", "starting_structure": "a calculated one from the Alexandria database"}, "ground_state": {"method": "r²SCAN", "program": "our DFT code", "energy_above_hull_meV_per_atom": 65, "magnetic_order": "antiferromagnetic"}, "notes_on_the_results": {"notes": ["By Löwdin's projections, Cu's d orbitals hold 9.77 electrons, and dxy + dx²−y² − (dxz + dyz)/2 − dz² is +0.01, with z along the axis of Vzz. These counts move charge from anions to cations, so they compare only between sites with like neighbours, and to about 0.03 electron. A positive imbalance makes Vzz more positive, but uneven p orbitals, which aren't counted, often outweigh it.", "At Ni, a coarser mesh of k-points may change the gradient by up to a quarter, or by 0.04 × 10²¹ V/m² where it is small.", "The remaining notes are on the crystal's structure and ground state.", "Another structure of this formula, one from the Materials Project in space group R-3m, lies 26 meV per atom below the crystal.", "DFT often gives a metal weak moments that the real one lacks, so this one's may not be real."]}, "run_times": {"this_property": ["Our DFT code, r²SCAN single point with electric field gradients, 2 runs (8 atoms, spin-polarised): 43 s (2,160 k-points) and 2.2 min (4,860 k-points) on 16 vCPUs (AMD EPYC).", "Our DFT code, r²SCAN single point (8 atoms, 2,880 k-points, spin-polarised): 1.9 min on 16 vCPUs (AMD EPYC).", "Together these used 76 vCPU-minutes."]}}